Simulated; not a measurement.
{"formula": "YIr3Al2", "space_group": "P6/mmm", "property": "optical response and colour of a metal", "method": {"name": "r²SCAN", "program": "dft", "known_error": "In our tests on 21 metals, its reflectance near 633 nm missed the measured one by 4 percentage points in the median, but by 19 to 28 in copper, TiN and AuAl₂, and in an earlier test by 38 in VN."}, "notes": ["The spectrum is that of independent particles, without local fields or spin–orbit coupling. The free electrons' damping isn't calculated, but taken as 0.1 eV. The transitions between bands are smeared by 0.1 eV, and their lifetimes, which would smooth peaks and dips, are left out.", "A reflectance is a flat surface's at normal incidence, and the colour is that of its mirror reflection in daylight. They and ε are means over polarisations. The film is free-standing and has that mean ε, and the sunlight is AM1.5G. The sphere is far smaller than the wavelength, and a value for a range is a mean over photon energy. The dip is the lowest clear local minimum from 390 to 750 nm, and its place is only rough.", "The lowest plasmon is taken as the first energy at which ε₁ rises through zero with an ε₂ under 2, or under 5 if that zero is sharp. The strongest peak of energy loss can lie far higher. Over 8 eV ε₁ often grazes zero, so the plasmon can be many eV wide, and another zero could have counted. Its energy hasn't been tested against measurement."], "structure": {"cell": {"a": 5.534, "c": 3.812}, "sites": [["Y", "1a", 0, 0, 0], ["Ir", "3g", 0.5, 0, 0.5], ["Al", "2c", "1/3", "2/3", 0]], "relaxed_in": "r²SCAN", "starting_structure": "a calculated one from the Alexandria database"}, "values": {"unscreened_plasma_energy_of_free_electrons_eV": 4.8, "least_unscreened_plasma_energy_over_polarisations_eV": 2.69, "polarisation_of_plasmon_and_onset": "along c", "lowest_plasmon_eV": 10.48, "interband_onset_eV": null, "reflectance_percent": {"450 nm": 56, "550 nm": 60, "633 nm": 56, "650 nm": 56}, "permittivity_at_633_nm": {"ε1": -4.4, "ε2": 15}, "dip_in_reflectance": {"wavelength_nm": 650, "reflectance_percent": 56}, "interband_ε2": {"0.5 eV": 71, "0.75 eV": 41, "1 eV": 35, "1.25 eV": 32, "1.5 eV": 23, "2 eV": 15, "3 eV": 9.4, "5 eV": 6.4}, "plasmonic_quality_−ε1/ε2_at_633_nm": 0.29, "colour_CIELAB": {"L*": 82, "a*": -4, "b*": 2, "C*": 4}, "sunlight_absorbed_by_an_opaque_piece_percent": 36, "daylight_through_a_10_nm_film_percent": 25, "width_of_hyperbolic_range_eV": 0.0, "absorption_of_a_small_sphere_in_water_um2_per_um3": {"400 to 700 nm": 18, "700 to 1350 nm": 4.8}, "mean_interband_ε2_from_800_to_2500_nm": 37}, "ground_state": {"method": "r²SCAN", "program": "dft", "energy_above_hull_meV_per_atom": 100, "magnetic_order": "none"}, "notes_on_the_results": {"notes": ["The free electrons' plasma energy is 4.80 eV (2.7 across c and 7.4 along c). The plasmon is given for light polarised along c, where the crystal conducts best. That polarisation's ε₁ first rises through zero at 4.63 eV, but with an ε₂ of 5.8 that is too damped to count as a plasmon. The lowest zero that is sharp, or has little loss, is the plasmon at 10.48 eV.", "Up to 8 eV, the mean ε₂ of the transitions between bands has a local peak of 7.6 at 6.5 eV. For light polarised along c, the ε₂ of the transitions between bands is already over 1 at 0.3 eV, the lowest energy that is looked at, so no onset is given. A clear window, in which it stays under 1 just above the plasmon, is looked for only where the plasmon lies under 5 eV.", "At 633 nm, by axis, ε is 4.9 + 15i across c and −23 + 16i along c. Depending on the polarisation, it reflects 44% across c and 80% along c, a contrast of 36 points.", "Between 0.5 and 5 eV, a small sphere of it in water absorbs with its most prominent peak at 4.12 eV, where its cross-section for each volume is 67 μm² per μm³ and ε is −0.91 + 4.8i for the polarisation that absorbs most. The sphere's plasmon needs ε₁ near −3.5 and a small ε₂.", "From 5.59 eV to 7.59 eV, ε₁ is negative for one polarisation and positive for another, and that is the widest of several such stretches. But to count as hyperbolic it has to be larger in size than ε₂ in both, and no such range is 0.05 eV wide. Within that stretch it comes nearest at 6.40 eV, where ε is 3.9 + 8.0i across c and −2.4 + 5.1i along c."]}, "run_times": {"this_property": ["r²SCAN single point with independent-particle optics (6 atoms, 768 k-points, 87 bands, k·p interpolation between the k-points): 1.8 min on 4 vCPUs (Intel Xeon)."]}}